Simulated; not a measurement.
{"formula": "K4SnO3", "space_group": "Pbca", "property": "effective masses", "method": {"name": "r²SCAN without spin–orbit coupling or phonons, as the bare bands' conductivity masses, averaged over each edge's carriers at 300 K", "program": "The DFT code and BoltzTraP2 26.3.1", "known_error": "In our tests against HSE06 with spin–orbit coupling, r²SCAN's mean masses were 8% off for the electrons of 12 semiconductors and 13% off for the holes of nine, which were mostly too light."}, "notes": ["A carrier's mass is the harmonic mean over directions.", "The distance to the next band is the least at one k-point, among the states within 0.1 eV of the edge.", "The remaining notes are on the crystal's structure and ground state.", "The gap in r²SCAN is typically 20 to 30% too narrow, by our tests."], "values": {"electron_mass_mₑ": 1.2, "electron_masses_by_direction_mₑ": {"along b": 0.79, "along a": 0.99, "along c": 5.5}, "electron_density_of_states_mass_mₑ": 2.4, "effective_density_of_conduction_states_at_300_K_per_cm3": 9.1e+19, "conduction_bottom_at": "Γ", "distance_to_the_next_conduction_band_eV": 0.0, "hole_mass_mₑ": 2.2, "hole_masses_by_direction_mₑ": {"along c": 1.2, "along a": 2.5, "along b": 8.2}, "hole_density_of_states_mass_mₑ": 2.6, "effective_density_of_valence_states_at_300_K_per_cm3": 1.1e+20, "valence_top_at": "Γ", "distance_to_the_next_valence_band_eV": 0.0}, "structure": {"cell": {"a": 6.475, "b": 11.212, "c": 18.892}, "sites": [["K", "8c", 0.0455, 0.1121, 0.2032], ["K", "8c", 0.1243, 0.6759, 0.6552], ["K", "8c", 0.2261, 0.1892, 0.4438], ["K", "8c", 0.2416, 0.0563, 0.0362], ["Sn", "8c", 0.1088, 0.5685, 0.8507], ["O", "8c", 0.041, 0.5928, 0.1559], ["O", "8c", 0.0439, 0.149, 0.5668], ["O", "8c", 0.1254, 0.0191, 0.9017]], "relaxed_in": "r²SCAN", "starting_structure": "a calculated one from the Materials Project"}, "ground_state": {"method": "r²SCAN", "program": "dft", "energy_above_hull_meV_per_atom": 0, "magnetic_order": "none"}, "run_times": {"this_property": ["r²SCAN single point with band energies, 7 runs (64 atoms, 8 k-points): from 17 s (bands at 1 k-point) to 8.7 min (bands at 320 k-points) on 16 vCPUs, summing to 31 min.", "BoltzTraP2, band interpolation and Boltzmann transport (64 atoms, 14 bands, 588 irreducible k-points): 6 s on 4 vCPUs (Intel Xeon).", "Together these used 8.2 vCPU-hours."]}}